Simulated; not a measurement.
{"material": "amorphous Ta₇₁Ge₅Te₂₄ oxide", "nominal_atomic_percent": {"Ge": 1.49, "O": 70.19, "Ta": 21.16, "Te": 7.15}, "how_its_cells_were_made": "The learned potential PET-MAD-S 1.6 cooled 6 melts of about 100 atoms (starting temperature 4200 to 4300 K) at 91 to 94 K/ps, with its pressure corrected to DFT's, to 45% of their starting temperature, and then to 300 K in a few ps. VASP, in r²SCAN+rVV10 without spin, then relaxed each glass's atoms and volume at 0 K. Springs kept the hot anions from pairing. So fast a quench leaves more disorder than a real glass has, and the composition may really crystallise or unmix.", "cell": "Number 4 of 6. One cell's values scatter about the glass's.", "atoms_in_the_cell": {"Ge": 1, "O": 71, "Ta": 22, "Te": 7}, "structure": {"method": "A learned potential's quench, last relaxed in r²SCAN+rVV10 by our DFT code.", "cubic_cell_side_angstrom": 11.297, "positions_angstrom": {"Ge": [[4.64, 6.32, 8.93]], "O": [[11.01, 10.7, 7.64], [10.61, 9.5, 5.2], [5.98, 5.59, 10.16], [8.75, 8.29, 10.36], [1.68, 3.44, 6.67], [7.42, 2.78, 10.98], [2.53, 10.84, 1.68], [11.08, 7.97, 2.98], [4.43, 5.37, 5.44], [0.94, 9.35, 0.33], [3.23, 6.83, 7.54], [11.18, 3.63, 1.44], [2.41, 9.97, 9.41], [8.85, 9.12, 7.47], [8.82, 3.91, 8.58], [0.03, 11.06, 10.3], [6.62, 10.67, 1.86], [1.42, 1.92, 2.59], [10.16, 7.03, 6.38], [1.71, 1.44, 11.16], [10.66, 2.06, 7.38], [4.82, 8.17, 5.43], [3.17, 3.83, 3.61], [3.25, 7.1, 3.56], [3.62, 4.98, 9.57], [8.44, 1.18, 8.01], [6.26, 3.33, 8.27], [5.62, 5.77, 7.58], [5.76, 3.38, 4.69], [4.1, 3.13, 6.9], [3.66, 9.56, 7.46], [0.02, 8.38, 9.05], [8.61, 2.1, 5.18], [10.1, 1.16, 1.38], [3.73, 6.54, 0.64], [1.61, 6.26, 5.4], [6.36, 10.26, 10.15], [5.49, 1.26, 0.68], [9.82, 9.73, 1.29], [2.11, 1.42, 5.12], [4.13, 7.94, 9.49], [4.36, 0.71, 6.17], [1.72, 6.89, 10.01], [10.07, 4.35, 6.23], [10.38, 2.17, 10.04], [3.07, 10.19, 4.65], [8.97, 5.72, 3.95], [0.56, 10.7, 3.31], [9.06, 10.57, 9.69], [2.87, 3.74, 0.97], [1.35, 8.48, 6.9], [6.1, 9.97, 7.68], [0.54, 4.2, 4.22], [5.26, 5.26, 2.54], [4.15, 0.7, 3.06], [6.21, 10.17, 4.87], [7.36, 7.19, 5.83], [8.42, 5.56, 10.54], [0.86, 4.59, 10.45], [0.64, 5.66, 7.92], [10.9, 7.35, 0.34], [6.29, 7.5, 3.02], [4.51, 9.0, 1.91], [7.59, 4.34, 6.27], [3.97, 10.6, 11.09], [6.82, 7.68, 9.11], [8.52, 8.84, 3.81], [7.62, 1.98, 2.39], [9.2, 0.08, 3.61], [1.37, 5.67, 1.7], [4.34, 0.71, 8.81]], "Ta": [[4.54, 7.12, 2.27], [2.19, 0.33, 3.54], [4.53, 10.18, 5.84], [3.42, 6.83, 5.58], [10.36, 9.35, 10.85], [4.73, 10.91, 1.61], [7.31, 4.03, 9.68], [6.87, 8.42, 4.51], [2.62, 5.15, 11.14], [7.56, 9.46, 8.82], [10.7, 8.86, 6.9], [4.62, 10.32, 9.14], [0.66, 4.82, 6.17], [11.27, 2.13, 0.37], [1.99, 10.87, 11.14], [8.95, 2.75, 6.97], [2.2, 8.25, 8.56], [1.45, 3.85, 2.67], [5.64, 4.16, 6.56], [8.78, 5.87, 5.66], [10.17, 9.72, 3.3], [10.19, 0.68, 8.73]], "Te": [[2.84, 1.74, 6.88], [1.02, 7.6, 1.64], [4.93, 3.46, 3.01], [7.29, 7.01, 10.85], [11.23, 6.1, 9.64], [9.29, 1.92, 3.36], [7.33, 0.9, 0.74]]}}, "density": {"method": "The volume that VASP's r²SCAN+rVV10 gave after the learned potential's quench.", "known_error": "It was 4% from the measured density (root mean square) in 45 oxide glasses and dense films.", "g_per_cm3": 7.01}, "thermal_conductivity": {"method": "Calculated by the harmonic theory of Allen and Feldman, in r²SCAN+rVV10 without spin, by our plane-wave PAW DFT code. That relaxed the cell's atoms again at its volume, to 0.003 eV/Å, and found its force constants by perturbation theory, at 500 eV and Γ. They were interpolated to 4×4×4 wavevectors, with the long-ranged forces of the Born charges. A mode's diffusivity sums its couplings to the others by the heat flux, and we gave that sum's delta function a Gaussian's standard deviation of 1.1 meV, which is four spacings of the lower half of the modes. The modes have Bose–Einstein statistics, and the structure is frozen at every temperature. Anharmonicity, the long free paths of sound waves, any electrons' heat and a film's interfaces are left out.", "known_error": "It usually reads low, and it failed its check on films. For about 55 bulk oxide glasses at room temperature, it gave a median 0.8 of the measured value, and 0.65 to 1.1 for eight in ten. About a quarter of those were measured as diffusivities, which we multiplied by our own heat capacities. For 19 oxide and nitride films the median was 0.8 too, but that range was 0.5 to 1.6, and it predicted the changes between one laboratory's films no better than assuming none. In–Zn and In–Ga–Zn oxides read 0.45 to 0.75, and no oxide of Hf or Zr could be checked. Other temperatures are nearly unchecked, and the cold values can be much lower still, as Si₃N₄'s was at 100 K.", "at_300_k_w_per_m_k": 0.613, "along_x_y_and_z_at_300_k_w_per_m_k": [0.602, 0.582, 0.654], "by_temperature_w_per_m_k": {"100 K": 0.321, "150 K": 0.431, "200 K": 0.511, "250 K": 0.57, "300 K": 0.613, "400 K": 0.669, "500 K": 0.701, "600 K": 0.721}}, "dielectric_response": {"method": "Perturbation theory in r²SCAN+rVV10 by our DFT code, on a shifted 2×2×2 mesh, with the ions' part from the harmonic modes at Γ. One soft mode can dominate that part in a cell.", "known_error": "These weren't themselves checked against measurements. In 356 oxide cells both constants were a median 2% above those of a method in VASP, whose static constant erred by about 25% against measured oxides. That one was 1.6 to 1.8 times too high for five of nine films with much La or Zr, and only 0.4 to 0.6 of the four highest measured constants, those of Nb₂O₅, SrTa₂O₆, LaLuO₃ and a bismuth borate.", "electronic_dielectric_constant": 4.27, "static_dielectric_constant": 20.6, "mean_born_charges_e": {"Ge": 4.1, "O": -2.39, "Ta": 6.09, "Te": 4.48}}, "run_times": ["r²SCAN+rVV10 relaxation, perturbation theory with a field and Allen–Feldman sums in our DFT code (101 atoms): 694 s on 16 vCPUs (AMD EPYC)."]}